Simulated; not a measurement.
{"formula": "CaMg3Ga", "space_group": "P2_1/m", "property": "relaxed structure and formation energy", "method": {"name": "r²SCAN", "program": "dft", "known_error": "On alloys and other crystals with few anions or none in our tests, it missed measured formation enthalpies by 0.05 eV per atom and volumes by 1.5% on average. Its competing phases and elements may have used any of our builds. Put on one zero, their energies agreed within 0.13 meV per atom in nine of ten, but about one magnetic run in fifty ended in another state."}, "notes": ["A learned potential took the relaxation's first steps, and DFT finished it. No distortion of lower symmetry was looked for, except any that an order of spins or orbitals brings, so the crystal may be unstable against one.", "The hull is built from a list of measured and predicted phases of these elements, in the same method. Most of those were relaxed by a learned potential and then loosely by DFT, which in a few left the potential's cell as it was.", "The states at the Fermi level are averaged over about 0.1 eV.", "A label such as Mg1 counts that element's sites, in the structure's order.", "The formation energy is relative to fcc Ca, hcp Mg and α-Ga.", "Our list of phases has no other structure of this formula, so none was compared."], "structure": {"cell": {"a": 7.377, "b": 4.363, "c": 7.978, "beta": 106.2}, "sites": [["Ca", "2e", 0.1931, 0.25, 0.1758], ["Mg", "2e", 0.092, 0.25, 0.6452], ["Mg", "2e", 0.6505, 0.25, 0.4743], ["Mg", "2e", 0.6577, 0.25, 0.1028], ["Ga", "2e", 0.4885, 0.25, 0.748]], "relaxed_in": "r²SCAN", "before_relaxation": {"source": "a calculated one from the Alexandria database", "space_group": "P2_1/m", "cell": {"a": 7.407, "b": 4.375, "c": 8.013, "beta": 106.64}, "sites": [["Ca", "2e", 0.1928, 0.25, 0.1754], ["Mg", "2e", 0.0888, 0.25, 0.6459], ["Mg", "2e", 0.6535, 0.25, 0.4759], ["Mg", "2e", 0.6623, 0.25, 0.1041], ["Ga", "2e", 0.4875, 0.25, 0.7472]]}}, "values": {"formation_energy_eV_per_atom": -0.211, "energy_above_hull_meV_per_atom": 29, "cohesive_energy_eV_per_atom": 2.22, "band_gap_eV": 0.0, "states_at_fermi_level_per_eV_per_atom": 0.43, "unenhanced_sommerfeld_coefficient_mJ_per_K2_per_mol_of_atoms": 1.01, "density_g_per_cm3": 2.46, "volume_Å3_per_atom": 24.66, "magnetic_order": "none", "dimensions_of_bonding": 3, "is_polar": false, "nearest_neighbours_Å": {"Mg–Ga": 2.76, "Ca–Ga": 3.14}, "neighbours": {"Ca": "2 Ga at 3.14 Å (88° apart), 11 Mg at 3.48 to 4.09 Å and 2 Ca at 4.04 Å", "Mg1": "1 Ga at 2.81 Å, 7 Mg at 3.16 to 3.21 Å and 2 Ca at 3.59 Å", "Mg2": "3 Ga (1 at 2.77 and 2 at 2.82 Å), 6 Mg at 2.98 to 3.22 Å and 3 Ca (2 at 3.48 and 1 at 3.55 Å) [distorted cuboctahedron]", "Mg3": "3 Ga (1 at 2.76 and 2 at 2.84 Å), 5 Mg (1 at 2.98, 2 at 3.18 and 2 at 3.28 Å) and 4 Ca (2 at 3.50, 1 at 3.63 and 1 at 3.83 Å)", "Ga": "7 Mg at 2.76 to 2.84 Å and 2 Ca at 3.14 Å"}, "lowest_mixture_of_other_formulas": [{"formula": "CaMg2Ga", "space_group": "Cmcm", "share_of_atoms": 0.8, "formation_energy_eV_per_atom": -0.301, "structure_is_from": "Alexandria"}, {"formula": "Mg", "share_of_atoms": 0.2}], "energy_above_that_mixture_meV_per_atom": 29}, "notes_on_the_results": {"notes": ["The relaxed crystal is itself among the listed phases, one from Alexandria.", "No moments survive from a start with parallel spins."]}, "run_times": {"relaxation_and_ground_state": ["The learned potential PET-MAD, first guess at the structure, which DFT may not use (10 atoms): 14 s on 4 vCPUs (AMD EPYC).", "r²SCAN single point, 2 runs (10 atoms): 10 s (140 k-points, light settings) and 14 s (36 k-points, spin-polarised) on 4 vCPUs (AMD EPYC).", "r²SCAN single point, 2 runs (10 atoms): 11 s (378 k-points) and 16 s (140 k-points, spin-polarised, light settings) on 16 vCPUs (AMD EPYC).", "r²SCAN relaxation, 2 runs (10 atoms): 16 s (378 k-points, 3 steps) and 17 s (168 k-points, 4 steps) on 16 vCPUs (AMD EPYC).", "r²SCAN single point with band energies (10 atoms, 180 k-points, bands at 270 k-points): 14 s on 16 vCPUs (AMD EPYC).", "Together these used 22 vCPU-minutes."]}}